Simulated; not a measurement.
{"formula": "CeNi2Al3", "space_group": "P6/mmm", "property": "sound speeds, the Debye temperature, and rough estimates of the thermal conductivity", "method": {"name": "Christoffel's equation for sound, starting from the crystal as relaxed in RPBE", "program": "dft", "run_in": "RPBE", "by_quantity": ["Debye temperature, longitudinal speed of sound, transverse speed of sound: RPBE, from the elastic constants"], "in_general": "The elastic constants, from strained cells in the ground state's own method, give the speeds and the Debye temperature. Cahill's model gives the conductivity of a glass, and Slack's formula a rough one for the crystal, with no scattering calculated and the anharmonicity guessed from Poisson's ratio. In our test on 51 measured crystals, with r²SCAN's elastic constants, Slack's was typically off by a factor of 2.6, either way. The ground state's own program gives the stresses. Our own scripts fit the elastic constants to them, and apply the published formulas."}, "values": {"longitudinal_sound_speed_of_a_polycrystal_in_km/s": 5.92, "shear_sound_speed_of_a_polycrystal_in_km/s": 3.5, "Debye_mean_of_the_sound_speeds_in_km/s": 3.87, "highest_sound_speed_in_any_direction_in_km/s": 6.13, "lowest_sound_speed_in_any_direction_in_km/s": 3.36, "acoustic_impedance_of_a_polycrystal_in_MRayl": 33.1, "Debye_temperature_from_the_elastic_constants_in_K": 451, "least_lattice_thermal_conductivity_at_300_K_by_Cahill's_model_in_W/(m_K)": 0.96, "lattice_thermal_conductivity_at_300_K_by_Slack's_formula_in_W/(m_K)": null}, "structure": {"cell": {"a": 5.334, "c": 4.077}, "sites": [["Ce", "1a", 0, 0, 0], ["Ni", "2c", "1/3", "2/3", 0], ["Al", "3g", 0.5, 0, 0.5]], "relaxed_in": "RPBE", "starting_structure": "a calculated one from the Materials Project"}, "notes_on_the_results": {"notes": ["Sound, from the elastic constants by the DFT code's RPBE: in a polycrystal 5.92 km/s lengthwise and 3.50 in shear, from a bulk modulus of 105 GPa, a shear modulus of 68.6 GPa and a density of 5.60 g/cm³. Its acoustic impedance is 33.1 MRayl.", "The three waves' speeds in km/s are 5.70, 3.71 and 3.36 along a; 6.09, 3.71 and 3.71 along c. Over all directions they range from 3.36 to 6.13.", "Debye temperature: 451 K, from a mean speed of 3.87 km/s, which is over the single crystal's directions and weights the slowest waves most.", "Cahill's model gives 0.96 W/(m K) at 300 K for the conductivity that its lattice would have as a glass, which is roughly the least that it could have.", "In RPBE it is a metal, whose electrons carry and scatter heat, so Slack's estimate is left out."]}, "run_times": {"this_calculation": ["RPBE relaxation in a fixed cell for the elastic constants, 4 runs (6 atoms, 2,873 k-points): from 4 s (1 step) to 60 s (3 steps) on 16 vCPUs (AMD EPYC), summing to 1.7 min."]}}